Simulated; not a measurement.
{"formula": "KLaSiS4", "space_group": "P2_1", "property": "spin–orbit splittings at the band edges", "method": {"name": "r²SCAN with spin–orbit coupling", "program": "dft", "known_error": "In our tests on 11 semiconductors with no atom heavier than tellurium, r²SCAN's split-off energies were typically 5% under the measured ones (in Carrier and Wei, arXiv:cond-mat/0403409), while its gaps are usually too narrow, and its spin splittings have had only one test against measurement (Sakano et al., arXiv:1205.3005)."}, "notes": ["The bands, and so the gap, were made self-consistent with spin–orbit coupling, with no atom moved.", "Coordinates of k are in the reciprocal axes of the conventional cell.", "The remaining notes are on the crystal's structure and ground state.", "The gap in r²SCAN+rVV10 is typically 20 to 30% too narrow, by our tests."], "values": {"r²SCAN_gap_without_the_coupling_eV": 3.08, "r²SCAN_gap_with_the_coupling_eV": 3.08, "valence_top_at": "Γ", "conduction_bottom_at": "near k = (0.42, 0, −0.08)", "valence_spin_splitting_meV": 0, "valence_spin_splitting_coefficient_α_eV_Å": "under 0.05", "conduction_spin_splitting_meV": 1}, "structure": {"cell": {"a": 6.567, "b": 6.609, "c": 8.597, "beta": 107.56}, "sites": [["K", "2a", 0.2222, 0, 0.4324], ["La", "2a", 0.2679, 0.0113, 0.9477], ["Si", "2a", 0.2886, 0.4918, 0.1903], ["S", "2a", 0.0935, 0.4913, 0.3436], ["S", "2a", 0.108, 0.4686, 0.9383], ["S", "2a", 0.4869, 0.7519, 0.2264], ["S", "2a", 0.4892, 0.7495, 0.7643]], "relaxed_in": "r²SCAN+rVV10", "starting_structure": "a calculated one from the Materials Project"}, "ground_state": {"method": "r²SCAN+rVV10", "program": "dft", "energy_above_hull_meV_per_atom": 0, "magnetic_order": "none"}, "notes_on_the_results": {"notes": ["Without the coupling, neither edge is a threefold level that lies clear of the other bands, so no split-off energy is given.", "Spins at the valence edge: the band's two branches lie within 1 meV of each other. Near Γ they have no splitting that is linear in k, or one with a coefficient under 0.05 eV Å. The fit gives about 0.013, which is too small to be resolved here.", "Spins at the conduction edge: the band's two branches lie 1.2 meV apart. The edge lies 0.120 Å⁻¹ from the zone-boundary point k = (0.5, 0, 0), where time reversal makes them meet, and 2.9 meV lower than the band there. That is more than the splitting, so the edge has been moved by something else, and no linear coefficient describes it."]}, "run_times": {"this_property": ["r²SCAN single point (14 atoms, 24 k-points): 12 s on 4 vCPUs (AMD EPYC).", "r²SCAN single point (14 atoms, 120 k-points): 11 s on 16 vCPUs (AMD EPYC).", "r²SCAN single point with band energies (14 atoms, 24 k-points, bands at 76 k-points): 13 s on 16 vCPUs (AMD EPYC).", "r²SCAN single point with band energies (14 atoms, 24 k-points, bands at 21 k-points): 26 s on 4 vCPUs (AMD EPYC).", "r²SCAN+SOC single point with band energies (14 atoms, 24 k-points, with a search for the band edges over many further k-points): 88 s on 16 vCPUs (AMD EPYC).", "Together these used 32 vCPU-minutes."]}}